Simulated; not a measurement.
{"formula": "CuAl0.5Sc0.5O2", "space_group": "P6_3/mmc", "property": "random alloy", "of": {"alloy": "CuAl1-xScxO2", "x": 0.5}, "method": {"name": "r²SCAN on a special quasirandom cell of 120 atoms, at 0 K and without the entropy of mixing; the gap is HSE06's without spin–orbit coupling, self-consistent on one k-point, plus what a dense mesh adds in the end members, and with degenerate band edges averaged", "program": "The DFT code, and icet 4.0 for the arrangement", "known_error": "In our tests on 80 compounds of Cu or Ag, HSE06 missed the measured gap by 0.35 eV on average, and was usually too narrow; in 15 alloys, mostly of tetrahedral semiconductors, its bowing was 0.2 eV off on average."}, "notes": ["The distances are means over each shared site's 6 nearest atoms.", "The formation energy is relative to fcc Cu, hcp Sc (ferromagnetic in r²SCAN, unlike the real metal; the moments lower that metal by about 40 meV per Sc atom), fcc Al and O₂ molecules.", "r²SCAN binds monovalent Cu in oxides too weakly against divalent Cu and the metal, by about 0.1 eV for each Cu atom in our test against measurement. So it makes Cu₂O unstable against CuO and Cu, though the real one is stable.", "Coordinates of k are in the reciprocal axes of the conventional cell."], "values": {"band_gap_eV": 3.57, "band_gap_with_spin_orbit_eV": 3.56, "gap_type": "indirect", "valence_top_at": "H", "conduction_bottom_at": "near k = (0.47, 0, 0)", "least_direct_gap_eV": 3.79, "gaps_to_the_conduction_edge_at_other_points_eV": {"Γ": 3.6}, "bowing_at_this_x_eV": 0.8, "end_members_gaps_in_this_structure_eV": {"CuAlO2": 3.5, "CuScO2": 3.69}, "mixing_energy_meV_per_atom": 44.6, "interaction_parameter_eV_per_shared_site": 0.714, "formation_energy_eV_per_atom": -2.395, "density_g_per_cm3": 4.84, "volume_Å3_per_atom": 11.27, "volume_above_vegards_law_percent": 0.1, "mean_nearest_neighbour_distances_Å": {"Al–O": 1.94, "Sc–O": 2.09}}, "structure": {"cell": {"a": 3.034, "c": 11.309}, "sites": [["Cu", "2c", "1/3", "2/3", 0.25], [{"Al": 0.5, "Sc": 0.5}, "2a", 0, 0, 0], ["O", "4f", "1/3", "2/3", 0.0876]], "relaxed_in": "r²SCAN", "starting_structure": "one between the relaxed CuAlO2 and CuScO2, both begun in the structure of CuAlO2, which is a measured one from the Crystallography Open Database"}, "ground_state": {"method": "r²SCAN", "program": "dft", "energy_above_hull_meV_per_atom": 51}, "notes_on_the_results": {"notes": ["The bowing is of the gap from H to near k = (0.47, 0, 0), which is 3.84 eV in CuAlO2 and 3.69 in CuScO2.", "Among measured and predicted phases the hull is of CuAlO2 (P6_3/mmc), Sc2O3 (Ia-3), CuO (C2/c) and Cu, and lies 6 meV per atom below the end members in this structure, from which the mixing energy is taken.", "The structure is the supercell's average, in CuAlO2's symmetry, and the atoms lie up to 0.23 Å from its sites. A learned potential took the relaxation's first steps, and DFT finished it."]}, "run_times": {"this_property": ["r²SCAN single point, 2 runs (8 atoms): 4 s (128 k-points, spin-polarised) and 8 s (676 k-points) on 4 vCPUs.", "r²SCAN relaxation (8 atoms, 128 k-points, 6 steps): 10 s on 4 vCPUs (Intel Xeon Platinum 8488C).", "r²SCAN single point with band energies, 2 runs (8 atoms, 128 k-points): 5 s (bands at 91 k-points) and 6 s (bands at 29 k-points) on 4 vCPUs.", "The learned potential PET-MAD, first guess at the structure, which DFT may not use (8 atoms): 8 s on 4 vCPUs (AMD EPYC).", "r²SCAN single point, 5 runs (8 atoms): from 4 s (120 k-points) to 10 s (576 k-points) on 4 vCPUs (AMD EPYC), summing to 32 s.", "r²SCAN relaxation, 3 runs (8 atoms): from 7 s (72 k-points, 2 steps) to 8 s (72 k-points, 6 steps) on 4 vCPUs (AMD EPYC), summing to 23 s.", "r²SCAN relaxation (120 atoms, 2×2×2 k-mesh, 4 steps): 64 s on 16 vCPUs (AMD EPYC).", "r²SCAN single point with band energies, 4 runs (8 atoms): from 3 s (15 k-points, bands at 4 k-points) to 11 s (98 k-points, bands at 79 k-points) on 4 vCPUs (AMD EPYC), summing to 28 s.", "r²SCAN single point with band energies (120 atoms, 1 k-point, bands at 17 k-points): 2.3 min on 16 vCPUs (AMD EPYC).", "The learned potential PET-MAD, relaxations of the shaken end members, with the choice of their supercell (120 atoms): 66 s on 4 vCPUs (AMD EPYC).", "HSE06 single point with band energies, 4 runs (8 atoms, bands at 4 k-points): from 11 s (128 k-points) to 14 s (98 k-points) on 16 vCPUs (AMD EPYC), summing to 49 s.", "icet and the learned potential PET-MAD, search for a special quasirandom structure, and its relaxation to start DFT from (120 atoms): 71 s on 4 vCPUs (AMD EPYC).", "r²SCAN+SOC single point with band energies, 2 runs (8 atoms, 15 k-points, bands at 4 k-points): 4 to 9 s each on 4 vCPUs (AMD EPYC).", "HSE06 single point with unfolded bands (120 atoms, 1 k-point, bands at 4 k-points): 56 min on 16 vCPUs (AMD EPYC).", "Together these used 16 vCPU-hours.", "Its runs, timed or not, include those on its pure end members."]}}